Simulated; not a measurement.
{"fragment": "NO", "formula": "NO", "covered_by": "Si*, 18 in the cell, or 16.1 a nm²", "face": "CoSi₂(111)", "about": "Part of a network of reactions for the thermal atomic layer deposition of CoSi2 on itself. The slab was cut from the crystal at rev-vdW-DF2's lattice (a = 5.349 Å), and is 10.7 Å thick, with its lowest 50% of atoms held and Si outermost. In rev-vdW-DF2 it had the lowest surface energy of 18 endings of 9 low-index faces that aren't polar, each in its smallest cell, at chemical potentials midway between those of the film's equilibria with its two neighbouring solids. In rev-vdW-DF2's tests of this slab with Cl, CO and an adatom, a finer k-mesh than the energies' moved an energy of adsorption by up to 0.02 eV (1.6%), a wider cell (where the site was the same) by 0.01 eV (1.2%), and more held layers by 0.09 eV (7.5%), where the percentages are of those energies' mean size.", "method": "Plane-wave PAW DFT in our DFT code. rev-vdW-DF2 made the structures and vibrations, from starts that learned potentials proposed, and r²SCAN+rVV10, optB88-vdW and RPBE are single points on those structures. optB88-vdW is close kin to rev-vdW-DF2, so their agreement shows little. RPBE has no dispersion, so it binds large fragments too weakly, to the slab and to each other. A star marks what is adsorbed. Energies are electronic, with no zero-point energy unless they say so. PET-MAD ran with D3 dispersion. The slab is Co36Si72, with its lowest 54 atoms held, in a cell of 1.12 nm² by 27.5 Å, with a dipole correction. Its k-mesh is 2×2 shifted for structures and 3×3 shifted for energies, which are extrapolated from a Gaussian smearing of 0.2 eV. Each energy had a search for lower electronic states. rev-vdW-DF2's also tested for a magnet, and the other methods have spin only where it found one. In a bond or a structure the slab's atoms are marked (s) and the layer's (l), and z is from the slab's highest atom under the layer alone. Atoms count as bonded within 1.22 times the sum of their covalent radii plus 0.1 Å, and hollows of different stacking aren't told apart. Wavenumbers are with the slab held still, so by the reduced mass the stretch of a bond to one of its atoms is too low, by up to about half where that atom is much the lighter. The layer is held still too, so the stretch of a heavy atom's bond to one of its light atoms can be several times too low. The layer serves as the surface. Its atoms stay near their places in the lowest arrangement found in which all touch the slab, and none of the slab's moves by over about 1.8 Å. Each energy is taken against that layer alone. Whatever the equation names is added to the whole layer. Whether such a layer would form, or last at a process's temperature, isn't tested here.", "the_layer_alone_in_rev-vdW-DF2": {"copies_by_their_bonds": {"Si to 1 Si": 9, "Si to 1 Co and 3 Si": 9}, "contacts_of_bonding_length_between_copies": {"Si–Si": 27}}, "known_errors": ["Against 9 binding energies of H, O and small molecules on Ru, Rh and Ir, derived from measurements, the mean absolute error was 0.33 eV (29% of the mean size) in rev-vdW-DF2, 0.49 (43%) in r²SCAN+rVV10, 0.33 (29%) in optB88-vdW and 0.29 (25%) in RPBE. In rev-vdW-DF2, all of them were too strong. RPBE's error is mostly that of NH₃ and two alkanes, which it binds too weakly or not at all. In rev-vdW-DF2, 7 differences between them of over 0.2 eV (0.61 on average) were 25% off, and 100% had the right sign. So rev-vdW-DF2 missed our pass mark (0.2 eV and 25%, with differences under 50% off and 85% right in sign). Trends between faces are barely tested. No measured case had a halogen, a precursor or a large ligand, or was on Mo or a compound.", "That check is of clean faces. Among spectators only two values were checked, water's binding among O on Ru and CO's barrier to burning among O on Rh (with 0.44 of a layer, against the measured 0.5), and the mean absolute error was 0.18 eV (20% of the mean size) in rev-vdW-DF2, 0.33 (37%) in r²SCAN+rVV10, 0.18 (21%) in optB88-vdW and 0.27 (30%) in RPBE. These are too few for a pass.", "A lower arrangement may exist. A fragment that is no step's reactant has seldom had such a start.", "Of 161 random states and tops on covered faces, a search twice as long from another seed found one lower by over 0.1 eV for 29 (18%), by 1.12 eV at most, and only a higher one for 25. It found one for 1 of the 2 that had none.", "In 14 random cases with no spin in the narrower cells, VASP's r²SCAN+rVV10 gave the saddles' heights over their two ends within 0.008 eV of this program's on average (1.0% of their mean size), and 0.04 eV at worst."], "search": "The learned potential PET-MAD relaxed 40 starts, and then 16 changes to the lowest. Another learned potential relaxed the lowest again, with more starts. DFT relaxed 3 of the proposed structures.", "reaction": "NO(g) → NO*", "its_energy_eV": {"covered": {"rev-vdW-DF2": -1.15, "r²SCAN+rVV10": -1.1, "optB88-vdW": -1.18, "RPBE": -0.26, "range": "0.92 eV, 100% of their mean size (0.08 eV without RPBE)", "signs": "agree"}, "clean": {"rev-vdW-DF2": -1.74, "r²SCAN+rVV10": -1.7, "optB88-vdW": -1.73, "RPBE": -1.03}}, "rise_from_the_clean_face_eV": {"rev-vdW-DF2": 0.58, "r²SCAN+rVV10": 0.6, "optB88-vdW": 0.54, "RPBE": 0.77, "range": "0.23 eV, 37% of their mean size (0.06 eV without RPBE)", "signs": "agree"}, "in_rev-vdW-DF2": {"bonded": "N to 2 Si; O to 1 Si", "bonded_on_the_clean_face": "N to 1 Co and 1 Si; O to 1 Si", "bonds_to_the_slab_Å": {"N1–Si(l)": [1.75, 1.78], "O2–Si(l)": [1.74]}, "own_bonds_Å": {"N1–O2": 1.49}, "bader_charge_e": -2.3, "bader_charges_e": {"N1": -1.37, "O2": -0.93}, "work_function_eV": {"the_layer_alone": 5.13, "with_it": 5.17}, "structure_Å": "N1 0.00 0.00 2.66; O2 0.64 -0.93 3.64; Si(l) -0.43 1.70 3.00; Si(l) -0.71 -1.00 1.42; Si(l) 1.39 -1.94 2.44"}, "run_times": ["a search for a fragment's layers with the learned potential PET-MAD (134 atoms): 4,875 s on 16 vCPUs (AMD EPYC).", "anneals by molecular dynamics, and relaxations with a learned potential, and not DFT (126 atoms): 145 s on one shared H100.", "relaxations with a learned potential, and not DFT, 2 runs (126 to 128 atoms): 2 to 7 s each on one shared H100.", "rev-vdW-DF2 relaxation of a slab in our DFT code, 6 runs (126 to 128 atoms): 55 to 192 s each on 16 vCPUs (AMD EPYC, Intel Xeon).", "rev-vdW-DF2 single point on a slab in our DFT code, with a search for lower electronic states, 3 runs (126 to 128 atoms): 25 to 416 s each on 16 vCPUs (AMD EPYC).", "a search for a fragment's poses with the learned potential PET-MAD (128 atoms): 341 s on 16 vCPUs (Intel Xeon).", "r²SCAN+rVV10 single point on a slab in our DFT code, with a search for lower electronic states, 2 runs (126 to 128 atoms): 188 to 608 s each on 16 vCPUs (AMD EPYC, Intel Xeon).", "optB88-vdW single point on a slab in our DFT code, with a search for lower electronic states, 2 runs (126 to 128 atoms): 59 to 142 s each on 16 vCPUs (AMD EPYC, Intel Xeon).", "RPBE single point on a slab in our DFT code, with a search for lower electronic states, 2 runs (126 to 128 atoms): 60 to 77 s each on 16 vCPUs (AMD EPYC, Intel Xeon).", "rev-vdW-DF2 force constants of an adsorbate by finite differences in our DFT code (128 atoms): 240 s on 16 vCPUs (AMD EPYC)."]}